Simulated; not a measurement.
{"material": "amorphous Be₀.₆La₀.₄O₁.₀₃N₀.₁₁ on GaN", "family": "amorphous insulators on GaN and silicon carbide", "design": {"channel": "GaN", "host": "Be", "guest": "La", "share": 0.4, "nitrogen": 0.1}, "what": "band alignment of amorphous Be₀.₆La₀.₄O₁.₀₃N₀.₁₁ on GaN(0001)", "method": "The line-up is the mean of 10 stacks in r²SCAN, and the insulator's edges are the median of 6 vibrating cells in dielectric-dependent PBE0. All were quenched with the learned potential PET-MAD. The channel's edges are HSE06's, with spin–orbit coupling. The code is our DFT code, but for the channel's lattice and spin–orbit shift and the permittivity, which are VASP's. The interfaces are abrupt, with no interlayer. A stack has a gap if r²SCAN gives it over 0.3 eV at its one k-point. The others are averaged in, and the barriers are unsound if they are the majority. The optical permittivity is from r²SCAN in VASP.", "check_against_measurements": {"summary": "Barriers for holes were compared with 18 photoemission values from three groups, mostly of simple oxides on GaN. A change of insulator within one group's values was 0.63 eV off, against 1.03 eV for predicting no change, but among the metal oxides alone it was hardly better than predicting no change. Barriers for electrons failed the same check (1.6 eV off, no better than no change), and oxynitrides, the interface's own dipole and the other properties are unchecked.", "properties": {"barrier for holes": {"bar": "missed, with an error in a change of 0.63 eV, where 0.5 was allowed and predicting no change gives 1.03", "least_change_taken_as_resolved": "0.65 eV"}}, "failed": {"barrier for electrons": "an error in a change of 1.63 eV, against a bar of 0.50 and 1.60 for predicting no change"}}, "known_limit": "Against 12 measured cases on GaN and SiC, ten of this method's conduction edges were within about 0.8 eV, as often high as low. MgO's was about 3 eV too low, and that of an oxide of Al and Ti 1.5 eV too high. So a change in the barrier for electrons between insulators was no better than predicting none.", "caveats": ["By our own rule, a cell is partly crystallised if its cations' strongest Bragg peak is over half a perfect crystal's. Glassy ones have 0.15 to 0.4 of it, and some lie between.", "The hybrid's gaps of these glasses can miss those of real films by about 2 eV either way. Silica's is 9.9 eV against a measured 8.9 (Afanas'ev and Stesmans, 2000), and MgO's barriers on GaN are 2.3 eV for holes and 0.1 for electrons, against a measured 1.2 and 2.8 (Supardan and colleagues, 2019)."], "percent_of_stacks_with_a_gap": 100.0, "channel_gap_ev": 3.154, "values": {"electron_barrier_ev": 1.811, "hole_barrier_ev": 0.181, "insulator_gap_ev": 5.146, "density_g_cm3": 4.877, "optical_permittivity": 3.791}, "standard_errors_of_sampling": {"electron_barrier_ev": 0.146, "hole_barrier_ev": 0.098, "insulator_gap_ev": 0.095, "density_g_cm3": 0.045, "optical_permittivity": 0.046}, "partly_crystallised_but_counted_with_the_rest": {"stacks": "0 of 10", "cells_of_the_glass": "0 of 6"}, "definitions": "The barrier for holes is the channel's valence edge less the insulator's, and that for electrons is the insulator's conduction edge less the channel's. By our own rule, the glass's valence edge passes over one filled level for every 20 anions, which in oxides usually puts it 0.2 to 0.7 eV under the highest, and with nitrogen can put it further. Its conduction edge passes over up to as many empty levels that are spread over fewer than ten atoms.", "run_times": ["r²SCAN and HSE06 on the channel's crystal in our DFT code (4 atoms): 11 s on 16 vCPUs (Intel Xeon).", "melt, quench and vibrations of the glass with PET-MAD, 6 runs (118 atoms): 1,017 to 1,913 s each on 4 vCPUs (AMD EPYC, Intel Xeon).", "r²SCAN relaxation of the glass in our DFT code, 6 runs (118 atoms): 192 to 790 s each on 16 vCPUs (AMD EPYC, Intel Xeon).", "levels of the glass in our DFT code, once with HSE06 and twice with dielectric-dependent PBE0, 6 runs (118 atoms): 216 to 395 s each on 16 vCPUs (AMD EPYC, Intel Xeon).", "melt and quench of the insulator on the channel with PET-MAD, 10 runs (301 atoms): 750 to 2,170 s each on 16 vCPUs (AMD EPYC, Intel Xeon).", "r²SCAN relaxation of the stack in our DFT code, 10 runs (391 atoms): 477 to 1,384 s each on 16 vCPUs (AMD EPYC, Intel Xeon)."]}